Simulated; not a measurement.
{"formula": "Y2InN", "space_group": "P6_3/mmc", "property": "electric field gradients and quadrupole couplings", "method": {"name": "r²SCAN", "program": "dft", "known_error": "In our tests on 74 crystals, 83 quadrupole couplings of various elements lay typically 10% from the measured ones, and within 25% four times in five, though small ones can be far off."}, "notes": ["The gradients are for atoms at rest. Vzz is the tensor's principal value of largest size. A coupling is the size of eQVzz/h, for the isotope's tabulated quadrupole moment Q (Stone, IAEA, INDC(NDS)-0833, 2021).", "Spin–orbit coupling is left out, which can move the gradients at and beside In. In our tests it moved some heavy elements' by next to nothing, and Bi's in Bi₂Se₃ by over half."], "caution": "Some of these results are doubtful; see the notes after them.", "values": {"sites": {"Y": {"Vzz_1e21_V_per_m2": 1.63, "asymmetry": 0.0}, "In": {"Vzz_1e21_V_per_m2": -31.4, "asymmetry": 0.0, "Vzz_axis": "along c", "isotope": "115In", "quadrupole_coupling_size_MHz": 586, "highest_NQR_line_MHz": 97.6}, "N": {"Vzz_1e21_V_per_m2": 0.2, "asymmetry": 0.0, "isotope": "14N", "quadrupole_coupling_size_MHz": 0.097, "highest_NQR_line_MHz": 0.072}}}, "structure": {"cell": {"a": 3.535, "c": 15.694}, "sites": [["Y", "4f", "1/3", "2/3", 0.5848], ["In", "2c", "1/3", "2/3", 0.25], ["N", "2a", 0, 0, 0]], "relaxed_in": "r²SCAN", "starting_structure": "a calculated one from the Alexandria database"}, "ground_state": {"method": "r²SCAN", "program": "dft", "energy_above_hull_meV_per_atom": 100, "magnetic_order": "none"}, "notes_on_the_results": {"notes": ["By Löwdin's projections, In's p orbital along the axis of Vzz holds 1.11 electrons, and the two across it 0.60 each on average. These counts move charge from anions to cations, so they compare only between sites with like neighbours, and to about 0.03 electron. In our tests such counts followed large changes of a gradient, but not always those of about 10%.", "At Y and N, a coarser mesh of k-points may change the gradient by up to a quarter, or by 0.04 × 10²¹ V/m² where it is small."]}, "run_times": {"this_property": ["r²SCAN single point with electric field gradients (8 atoms, 3,174 k-points): 8 s on 16 vCPUs (AMD EPYC).", "r²SCAN single point with electric field gradients (8 atoms, 1,296 k-points): 19 s on 4 vCPUs (AMD EPYC).", "r²SCAN single point (8 atoms, 784 k-points): 15 s on 4 vCPUs (AMD EPYC).", "Together these used 4.4 vCPU-minutes."]}}